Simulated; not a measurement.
{"step": "Ta((CH3)3CN)(N(CH3)2)3* + H* → Ta((CH3)3CN)(N(CH3)2)2* + HN(CH3)2*", "face": "ε-TaN(10-11)", "about": "Part of a network of reactions for the thermal atomic layer deposition of TaN on itself. The slab was cut from the crystal at rev-vdW-DF2's lattice (a = 5.210, c = 2.913 Å), and is 9.2 Å thick, with its lowest 58% of atoms held and N outermost. In rev-vdW-DF2 it had the lowest surface energy of 12 endings with the film's own formula, of 4 low-index faces that aren't polar, each in its smallest cell. In rev-vdW-DF2's tests of this slab with Cl, CO and an adatom, a finer k-mesh than the energies' moved an energy of adsorption by up to 0.02 eV (0.7%), a wider cell (where the site was the same) by 0.006 eV (0.3%), and more held layers by 0.03 eV (1.1%), where the percentages are of those energies' mean size. Vibrations are taken on a rigid slab, so by the reduced mass the stretch of a bond to one of its N, other than H's, can be a quarter or more too low. The film is taken to be this form of the crystal, though it may grow in another, or be amorphous.", "method": "Plane-wave PAW DFT in our DFT code. rev-vdW-DF2 made the structures and vibrations, from starts that learned potentials proposed, and r²SCAN+rVV10, optB88-vdW and RPBE are single points on those structures. optB88-vdW is close kin to rev-vdW-DF2, so their agreement shows little, and RPBE has no dispersion, so it binds large fragments too weakly. A star marks what is adsorbed. Each fragment is alone in its cell on a clean face, where a film that grows is crowded and rough. Energies are electronic, with no zero-point energy unless they say so. The slab is Ta84N84, with its lowest 98 atoms held, in a cell of 1.96 nm² by 27.5 Å, with a dipole correction. Its k-mesh is 2×2 shifted for structures and 2×2 shifted for energies, which are extrapolated from a Gaussian smearing of 0.2 eV. Each energy had a search for lower electronic states. rev-vdW-DF2's also tested for a magnet, and the other methods have spin only where it found one. Reactants and products are each at their lowest found, and apart, from runs that aren't among those timed here. For a metal complex that any cycle doses, a whole silane, H2, O2, O3 and N2O, that is only among the forms in which it lands from the gas.", "search": "The learned potential PET-MAD began 36 scans and 80 guesses with the bonds half made, and refined the lowest.", "known_errors": ["Against 9 binding energies of H, O and small molecules on Ru, Rh and Ir, derived from measurements, the mean absolute error was 0.33 eV (29% of the mean size) in rev-vdW-DF2, 0.49 (43%) in r²SCAN+rVV10, 0.33 (29%) in optB88-vdW and 0.29 (25%) in RPBE. In rev-vdW-DF2, all of them were too strong. RPBE's error is mostly that of NH₃ and two alkanes, which it binds too weakly or not at all. In rev-vdW-DF2, 7 differences between them of over 0.2 eV (0.61 on average) were 25% off, and 100% had the right sign. So rev-vdW-DF2 missed our pass mark (0.2 eV and 25%, with differences under 50% off and 85% right in sign). Trends between faces are barely tested. No measured case had a halogen, a precursor or a large ligand, or was on Mo or a compound.", "In all 26 whole reactions that were checked against tabulated enthalpies (of metal halides, carbonyls and RuO₄), all four methods put the way from the gaseous precursor to the film too far uphill, by a mean 1.6 to 1.9 eV a molecule (47% to 57% of the mean size). Their spread doesn't show this error, and how it's shared among the steps is unknown.", "A random 162 steps were searched again on PET-MAD alone, about three times as hard and from another seed. In rev-vdW-DF2 its top was over 0.1 eV lower (about 14% of a typical barrier) in 24, and that much higher in 11. Only 10 of the lower ones were converged saddles that lead to the products, and those were at most 0.5 eV lower.", "As a test of the program alone, VASP made r²SCAN+rVV10 single points on the same structures for 1099 steps of smaller fragments without spin. Its barriers differed from our DFT code's by a mean 0.004 eV (0.6% of their mean size), and by at most 0.03."], "outcome": "Its barrier is unknown, which doesn't show that the step is slow. The search with the potential found no path from these reactants to these products.", "reaction_energy_eV": {"rev-vdW-DF2": -1.08, "r²SCAN+rVV10": -1.14, "optB88-vdW": -1.03, "RPBE": -1.11, "range": "0.11 eV, 10% of their mean size (0.11 eV without RPBE)", "signs": "agree"}, "notes": ["Whatever has over nine atoms other than H is in a wider cell than the rest. Each energy is taken against its own cell's clean slab."], "run_times": ["a search for a fragment's poses with the learned potential PET-MAD (210 atoms): 3,317 s on 16 vCPUs (AMD EPYC).", "a search for a step's saddles with the learned potential PET-MAD (211 atoms): 10,195 s on 16 vCPUs (Intel Xeon)."]}